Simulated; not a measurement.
{"formula": "Cs2AlTe3O12", "space_group": "R-3m", "property": "plasma frequency and Fermi velocity", "method": {"name": "r²SCAN", "program": "The DFT code and BoltzTraP2 26.3.1", "known_error": "In our tests on 28 metals, its plasma frequencies missed the measured ones by 13% in the median and were mostly too high, most of all in the magnets Fe and FeSn, at 1.7 and 2.6 times the measured."}, "notes": ["BoltzTraP2 interpolated the bands from 231 irreducible k-points. The sums over the Fermi surface are at 300 K, without spin–orbit coupling. The plasma frequency is Drude's, unscreened. All electrons are taken to have one mean free path λ, which isn't calculated. Correlations that make electrons heavier are left out.", "These are the figures of the magnetic order that is given, and can change much with that order.", "The remaining notes are on the crystal's structure and ground state.", "Without a U, r²SCAN can turn an insulating oxide or halide with moments into a metal.", "r²SCAN can give a metal moments that are too large, or that the real one lacks, and can choose the wrong order."], "caution": "The crystal's structure or ground state is in some doubt; see the notes after the results.", "values": {"plasma_frequency_eV": 0.8, "rms_fermi_velocity_1e5_m_per_s": 1.03, "resistivity_times_mean_free_path_1e-16_ohm_m2": 83.4, "lowest_plasma_frequency_eV": 0.63, "highest_plasma_frequency_eV": 1.07, "resistivity_times_mean_free_path_along_best_axis_1e-16_ohm_m2": 49.4, "resistivity_times_mean_free_path_along_worst_axis_1e-16_ohm_m2": 127, "spin_polarisation_of_current_percent": -100}, "structure": {"cell": {"a": 7.216, "c": 17.067}, "sites": [["Cs", "6c", 0, 0, 0.3707], ["Al", "3a", 0, 0, 0], ["Te", "9d", 0.5, 0, 0.5], ["O", "18h", 0.1266, 0.8734, 0.9389], ["O", "18h", 0.1304, 0.8696, 0.1934]], "relaxed_in": "r²SCAN", "starting_structure": "a calculated one from the Materials Project"}, "ground_state": {"method": "r²SCAN", "program": "dft", "energy_above_hull_meV_per_atom": 7, "magnetic_order": "ferromagnetic", "kind_of_order_is_decided_in_this_method": false}, "notes_on_the_results": {"notes": ["The plasma frequency is 0.63 eV in the ab plane and 1.07 along c, with a root mean square of 0.80.", "The resistivity times λ is 127 × 10⁻¹⁶ Ω m² in the ab plane and 49.4 along c, with a harmonic mean of 83.4.", "The mean plasma frequency is 0.00 eV for the majority spin and 0.80 eV for the minority spin, which add in squares. In these sums the two spins have 0.00 and 0.33 states per eV and atom. With one relaxation time, the current's spin polarisation is 100%, in favour of the minority spin.", "The remaining notes are on the crystal's structure and ground state.", "The magnetic order is undecided, since a rougher run with opposed spins, which are slight within the atomic spheres, ended near or below parallel spins and wasn't followed up.", "The ground state's Fermi level lies about 0.2 eV below a gap of about 1.8 eV, with 1 hole between them for every 18 atoms."]}, "run_times": {"this_property": ["r²SCAN single point with band energies, 5 runs (18 atoms, 7×7×7 k-mesh, spin-polarised): from 24 s (bands at 44 k-points) to 51 s (bands at 320 k-points) on 16 vCPUs (Intel Xeon), summing to 3.2 min.", "BoltzTraP2, band interpolation and Boltzmann transport, 3 runs (18 atoms, 9 bands): from 4 s (44 irreducible k-points) to 5 s (231 irreducible k-points) on 4 vCPUs (AMD EPYC), summing to 14 s.", "Together these used 52 vCPU-minutes."]}}